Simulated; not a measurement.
{"property": "hyperfine couplings of a paramagnetic defect, as ESR and ENDOR would see them", "host": "zinc-blende GaP", "formula": "GaP", "defect": "Mg on a site of Ga next to O on a site of P", "symbol": "Mg_Ga–O_P", "charge": -1, "spin_S": "1/2", "method": "Every coupling is calculated by DFT, and not measured, in the plane-wave PAW program VASP 6.6.1 (a patched build), with the tensors as in Szász, Hornos, Marsman and Gali (Phys. Rev. B 88, 075202). Each is under its method's name: the screened hybrid HSE06; DD-PBE0, an unscreened hybrid with a share of 1/ε∞ = 0.107 of exact exchange (with ε∞ from r²SCAN in our DFT code); the meta-GGA r²SCAN; or the GGA PBEsol. With less exact exchange a trapped carrier tends to spread further. The cell has 216 sites, on r²SCAN's lattice from our DFT code, with one mean-value k-point, a cutoff of 405 eV and the PAW files Ga_GW, Mg_pv, O and P_GW. The starting structure and the spin came from an earlier search over sites, shapes and spins, in r²SCAN and HSE06 in our DFT code. HSE06 relaxed it at that spin, aiming at forces under 0.05 eV/Å. Each method was then made self-consistent at that one structure and spin, from HSE06's orbitals. To show the one k-point's error, which is probably smaller in the hybrids, PBEsol was also run on a 2×2×2 Monkhorst–Pack mesh. The contact term includes VASP's perturbative term for the core's polarisation at O, which VASP finds with a GGA's potential in every method. It leaves out the frozen core's polarisation at Ga, Mg and P. No quadrupole coupling is given for Ga, as the field gradient there depends too much on the PAW file or on spin–orbit coupling. The calculation is scalar-relativistic, with no spin–orbit coupling, and so has no g shift and no orbital term. It has no vibrations either. Nuclear spins, moments and abundances are from EasySpin's table, after Stone (IAEA INDC(NDS)-0658 and 0650).", "lab_check": "For nuclei other than transition-metal guests' own, the method passed its check against 73 measured couplings of 45 centres: HSE06's median error in a coupling's size was 7%, with 65 within 30%. DD-PBE0's was 7%, r²SCAN's 10% and PBEsol's 19%. HSE06's median error in 16 measured quadrupole couplings' sizes was 8%, and 58 of 71 centres had the point group of their source's model. Signs weren't checked, and many of the measured values were read from abstracts or from others' tables. Another 8 measured centres have no finished calculation.", "known_error": "In tests in HSE06 on a few centres, the largest coupling of the atom with the most spin changed by up to 7% in a cell twice as large (5 centres, in SiC, AlN, Si₃N₄ and HfO₂), by up to 3% with a higher cutoff and finer grids (9 centres), and by under 1% when relaxed further (10). In the first two of those tests, weaker couplings changed by up to 11% and 6%. All of those were at the Γ point. For five more centres in smaller cells of InGaZnO₄, In₂O₃ and ZnO, three of them at a mean-value point, the higher cutoff and finer grids changed none by over 4%. In narrower gaps the spin reaches further, and the errors are larger: for Se⁺ in Si, in PBEsol, 512 sites on a mesh changed the nearest Si's coupling by about 20%, and a weaker one by over a factor of two. Each PAW file was tested on a few small radicals or free ions, against all-electron X2C in PySCF in the same functional, with the coupling's operator by our own code. Each isotope below has VASP's error in a for the worst test with s-like spin, and for the worst with pure p or d spin, whose a comes from polarisation alone, where there was such a test. Those errors are percentages of the all-electron HSE06 value, and a positive one lies on the side away from zero. With p or d spin, much of r²SCAN's and PBEsol's difference from HSE06 in a is this error in the core's treatment, so b and the atoms' spins compare the functionals more fairly. The field gradients weren't tested in that way. Quadrupole couplings of B, Zn, Ga, Ge and In may be somewhat off. Searching 61 defects again, with three times the random moves, found a lower state at 7 of their 183 stable charges (4%).", "definitions": "Couplings are for H = S·A·I, with the state's whole spin S, and include the sign of the isotope's magnetic moment. The isotropic part a is the contact term. The axial part b is half of the dipolar principal value of largest size, so an axial tensor has a + 2b along its axis and a − b across it. At g = 2, 28.0 MHz splits a line by 1 mT. Vzz is the electric field gradient's principal value of largest size, and η is |Vxx − Vyy|/|Vzz|. In the methods other than HSE06, b and Vzz are from the principal values whose axes lie nearest to HSE06's. An atom's spin is the net spin, in electrons, of all the space that is nearer to it than to any other atom, so a vacancy's is shared among its neighbours. The parts by angular momentum are those within its PAW sphere, which misses much of a diffuse orbital and can take in some of a neighbour's. Places are in Å from the defect's middle. They and the axes are in the Cartesian frame of the primitive cell below. A small v is a vacancy.", "structure_in_HSE06": {"in_words": "One O lies 0.59 Å from a 4-fold site of P, with 2 Ga at 1.94 Å and 1 Mg at 2.00 Å. One Mg lies 0.52 Å from a 4-fold site of Ga, with 1 O at 2.00 Å and 3 P at 2.53 to 2.54 Å. Those two atoms are 1.99 Å apart.", "atoms_as_element_x_y_z_spin": ["O -0.78 0.44 -0.44 0.09", "Mg 0.78 -0.44 0.44 0.04", "Ga -1.64 1.81 0.62 0.02", "Ga -1.64 -0.63 -1.82 0.02", "P 2.43 0.65 2.03 0.01", "P -0.27 -2.08 2.07 0.00", "P 2.43 -2.04 -0.65 0.01", "Ga 1.15 1.96 -1.96 0.42"]}, "spin_on_all_atoms_by_element": {"HSE06": {"Ga": 0.57, "Mg": 0.04, "O": 0.09, "P": 0.29}, "DD-PBE0": {"Ga": 0.56, "Mg": 0.04, "O": 0.09, "P": 0.31}, "r²SCAN": {"Ga": 0.56, "Mg": 0.03, "O": 0.1, "P": 0.31}, "PBEsol": {"Ga": 0.54, "Mg": 0.04, "O": 0.09, "P": 0.33}, "PBEsol on the mesh": {"Ga": 0.54, "Mg": 0.04, "O": 0.1, "P": 0.33}}, "isotopes": {"¹⁷O": {"I": "5/2", "γ/2π_MHz/T": -5.774, "Q_barn": -0.0256, "natural_abundance_percent": 0.038, "tests_on_radicals": {"with s-like spin": {"all_electron_a_in_HSE06_MHz": -275, "VASP's_error_percent": {"HSE06": 3, "r²SCAN": 15, "PBEsol": 6}}, "with pure p spin": {"all_electron_a_in_HSE06_MHz": -58.8, "VASP's_error_percent": {"HSE06": 5, "r²SCAN": 69, "PBEsol": 19}}, "VASP's_error_in_b_in_HSE06_percent": 2}}, "²⁵Mg": {"I": "5/2", "γ/2π_MHz/T": -2.608, "Q_barn": 0.199, "natural_abundance_percent": 10.0, "tests_on_radicals": {"with s-like spin": {"all_electron_a_in_HSE06_MHz": -177, "VASP's_error_percent": {"HSE06": 0, "r²SCAN": -6, "PBEsol": 0}}, "VASP's_error_in_b_in_HSE06_percent": 1}}, "⁶⁹Ga": {"I": "3/2", "γ/2π_MHz/T": 10.248, "Q_barn": 0.171, "natural_abundance_percent": 60.108, "tests_on_radicals": {"with s-like spin": {"all_electron_a_in_HSE06_MHz": 1783, "VASP's_error_percent": {"HSE06": 1, "r²SCAN": -4, "PBEsol": 1}}, "with pure p spin": {"all_electron_a_in_HSE06_MHz": -310, "VASP's_error_percent": {"HSE06": 6, "r²SCAN": 39, "PBEsol": 2}}, "VASP's_error_in_b_in_HSE06_percent": 3}}, "³¹P": {"I": "1/2", "γ/2π_MHz/T": 17.251, "natural_abundance_percent": 100.0, "tests_on_radicals": {"with s-like spin": {"all_electron_a_in_HSE06_MHz": 1159, "VASP's_error_percent": {"HSE06": 2, "r²SCAN": -4, "PBEsol": 3}}, "with pure p spin": {"all_electron_a_in_HSE06_MHz": 131, "VASP's_error_percent": {"HSE06": 14, "r²SCAN": -21, "PBEsol": 31}}, "VASP's_error_in_b_in_HSE06_percent": -1}}}, "about_the_shells": "No symmetry was imposed on the runs. The approximate point group has those of the crystal's operations that keep the nearby atoms within 0.07 Å (0.2 Å in a flexible network, if its bonds match), and the main spins and their couplings within 15%, in HSE06 or on a mesh if one was run. Spins and tensors are averaged over it, since the supercell and its k-point often have less symmetry than the defect. Where they split like nuclei by more than that, the group found is too low. A shell is the nuclei of one element that lie about as far from the defect's middle and whose principal values match within about 5% of the largest, by symmetry or by chance. Its values are their mean, and its place, neighbours and axis are those of one of them. Only the defect's own atoms, those with the most spin and the most strongly coupled are given, and none that lies nearly as close to the defect's image in the next cell. The values are for one frozen structure, whose spin can be gathered on fewer atoms than ESR finds. A real centre that hops or tunnels between like distortions shows their average, and one on another of the host's sites may differ.", "approximate_point_group": "Cs", "shells": [{"nucleus": "¹⁷O", "count": 1, "role": "the defect's own", "place_Å": "-0.78 0.44 -0.44", "from_the_nearest_atom_with_the_most_spin_Å": 2.89, "neighbours": "2 Ga at 1.94 Å and 1 Mg at 2.00 Å", "spin_on_each_atom": {"HSE06": 0.094, "DD-PBE0": 0.094, "r²SCAN": 0.095, "PBEsol": 0.093, "PBEsol on the mesh": 0.096}, "spin_in_its_sphere_in_HSE06": {"s": 0.014, "p": 0.04}, "isotropic_a_MHz": {"HSE06": -128, "DD-PBE0": -129, "r²SCAN": -129, "PBEsol": -132, "PBEsol on the mesh": -128}, "core's_part_of_a_in_HSE06_MHz": 4.46, "axial_b_MHz": {"HSE06": -8.51, "DD-PBE0": -8.33, "r²SCAN": -8.97, "PBEsol": -7.64, "PBEsol on the mesh": -8.35}, "principal_values_in_HSE06_MHz": [-145, -119, -119], "axis_of_b_in_HSE06": "0.61 0.56 -0.56", "quadrupole_coupling_eQVzz/h_MHz": {"HSE06": -5.55, "DD-PBE0": -5.31, "r²SCAN": -5.36, "PBEsol": -5.01, "PBEsol on the mesh": -5.08}, "η_in_HSE06": 0.83}, {"nucleus": "²⁵Mg", "count": 1, "role": "the defect's own", "place_Å": "0.78 -0.44 0.44", "from_the_nearest_atom_with_the_most_spin_Å": 3.41, "neighbours": "1 O at 2.00 Å and 3 P at 2.53 to 2.54 Å", "spin_on_each_atom": {"HSE06": 0.041, "DD-PBE0": 0.04, "r²SCAN": 0.034, "PBEsol": 0.04, "PBEsol on the mesh": 0.041}, "spin_in_its_sphere_in_HSE06": {"s": 0.001, "p": 0.002}, "isotropic_a_MHz": {"HSE06": -2.28, "DD-PBE0": -2.56, "r²SCAN": -1.5, "PBEsol": -2.92, "PBEsol on the mesh": -3.9}, "axial_b_MHz": {"HSE06": -0.42, "DD-PBE0": -0.42, "r²SCAN": -0.37, "PBEsol": -0.42, "PBEsol on the mesh": -0.39}, "principal_values_in_HSE06_MHz": [-3.12, -1.9, -1.83], "axis_of_b_in_HSE06": "0.08 -0.70 0.70", "quadrupole_coupling_eQVzz/h_MHz": {"HSE06": -9.61, "DD-PBE0": -9.54, "r²SCAN": -9.59, "PBEsol": -9.11, "PBEsol on the mesh": -9.25}, "η_in_HSE06": 0.06}, {"nucleus": "⁶⁹Ga", "count": 1, "role": "the one with the most spin in HSE06", "place_Å": "1.15 1.96 -1.96", "neighbours": "3 P at 2.36 to 2.38 Å", "spin_on_each_atom": {"HSE06": 0.419, "DD-PBE0": 0.386, "r²SCAN": 0.409, "PBEsol": 0.344, "PBEsol on the mesh": 0.347}, "spin_in_its_sphere_in_HSE06": {"s": 0.123, "p": 0.214, "d": -0.002}, "isotropic_a_MHz": {"HSE06": 1936, "DD-PBE0": 1764, "r²SCAN": 1869, "PBEsol": 1508, "PBEsol on the mesh": 1526}, "axial_b_MHz": {"HSE06": 86.4, "DD-PBE0": 80.2, "r²SCAN": 86.7, "PBEsol": 71.3, "PBEsol on the mesh": 72.1}, "principal_values_in_HSE06_MHz": [2109, 1851, 1848], "axis_of_b_in_HSE06": "-0.54 -0.60 0.60"}, {"nucleus": "³¹P", "count": 2, "place_Å": "2.51 0.64 -3.38", "from_the_nearest_atom_with_the_most_spin_Å": 2.36, "neighbours": "4 Ga at 2.35 to 2.37 Å", "spin_on_each_atom": {"HSE06": 0.066, "DD-PBE0": 0.066, "r²SCAN": 0.066, "PBEsol": 0.061, "PBEsol on the mesh": 0.063}, "spin_in_its_sphere_in_HSE06": {"s": 0.006, "p": 0.023, "d": 0.005}, "isotropic_a_MHz": {"HSE06": 120, "DD-PBE0": 111, "r²SCAN": 128, "PBEsol": 96.9, "PBEsol on the mesh": 92.1}, "axial_b_MHz": {"HSE06": 16.8, "DD-PBE0": 16.7, "r²SCAN": 16.8, "PBEsol": 15.3, "PBEsol on the mesh": 16.1}, "principal_values_in_HSE06_MHz": [153, 105, 101], "axis_of_b_in_HSE06": "-0.61 0.45 0.66"}, {"nucleus": "⁶⁹Ga", "count": 2, "place_Å": "3.85 4.73 -2.00", "from_the_nearest_atom_with_the_most_spin_Å": 3.87, "neighbours": "4 P at 2.35 to 2.36 Å", "spin_on_each_atom": {"HSE06": 0.028, "DD-PBE0": 0.027, "r²SCAN": 0.027, "PBEsol": 0.027, "PBEsol on the mesh": 0.027}, "spin_in_its_sphere_in_HSE06": {"s": 0.009, "p": 0.012, "d": 0.005}, "isotropic_a_MHz": {"HSE06": 141, "DD-PBE0": 144, "r²SCAN": 141, "PBEsol": 142, "PBEsol on the mesh": 134}, "axial_b_MHz": {"HSE06": 6.29, "DD-PBE0": 5.98, "r²SCAN": 6.48, "PBEsol": 5.42, "PBEsol on the mesh": 5.44}, "principal_values_in_HSE06_MHz": [153, 136, 133], "axis_of_b_in_HSE06": "-0.39 -0.39 0.83"}, {"nucleus": "⁶⁹Ga", "count": 1, "place_Å": "1.11 4.71 -4.72", "from_the_nearest_atom_with_the_most_spin_Å": 3.9, "neighbours": "4 P at 2.36 to 2.37 Å", "spin_on_each_atom": {"HSE06": 0.02, "DD-PBE0": 0.02, "r²SCAN": 0.019, "PBEsol": 0.019, "PBEsol on the mesh": 0.021}, "spin_in_its_sphere_in_HSE06": {"s": 0.006, "p": 0.008, "d": 0.004}, "isotropic_a_MHz": {"HSE06": 96.9, "DD-PBE0": 95.3, "r²SCAN": 95.0, "PBEsol": 86.3, "PBEsol on the mesh": 107}, "axial_b_MHz": {"HSE06": 4.55, "DD-PBE0": 4.33, "r²SCAN": 4.74, "PBEsol": 3.94, "PBEsol on the mesh": 4.01}, "principal_values_in_HSE06_MHz": [106, 93.3, 91.5], "axis_of_b_in_HSE06": "0.82 0.41 -0.41"}, {"nucleus": "³¹P", "count": 1, "place_Å": "-0.22 3.33 -3.34", "from_the_nearest_atom_with_the_most_spin_Å": 2.38, "neighbours": "4 Ga at 2.36 to 2.38 Å", "spin_on_each_atom": {"HSE06": 0.044, "DD-PBE0": 0.045, "r²SCAN": 0.045, "PBEsol": 0.044, "PBEsol on the mesh": 0.043}, "spin_in_its_sphere_in_HSE06": {"s": 0.003, "p": 0.014, "d": 0.004}, "isotropic_a_MHz": {"HSE06": 58.8, "DD-PBE0": 52.3, "r²SCAN": 62.5, "PBEsol": 41.4, "PBEsol on the mesh": 49.5}, "axial_b_MHz": {"HSE06": 11.0, "DD-PBE0": 11.4, "r²SCAN": 11.2, "PBEsol": 11.0, "PBEsol on the mesh": 10.3}, "principal_values_in_HSE06_MHz": [80.8, 49.4, 46.3], "axis_of_b_in_HSE06": "0.41 -0.64 0.64"}, {"nucleus": "³¹P", "count": 2, "place_Å": "5.21 0.63 -6.11", "from_the_nearest_atom_with_the_most_spin_Å": 5.95, "neighbours": "4 Ga at 2.35 to 2.36 Å", "spin_on_each_atom": {"HSE06": 0.019, "DD-PBE0": 0.02, "r²SCAN": 0.021, "PBEsol": 0.021, "PBEsol on the mesh": 0.021}, "spin_in_its_sphere_in_HSE06": {"s": 0.003, "p": 0.008}, "isotropic_a_MHz": {"HSE06": 63.9, "DD-PBE0": 67.6, "r²SCAN": 70.5, "PBEsol": 74.3, "PBEsol on the mesh": 68.4}, "axial_b_MHz": {"HSE06": 5.61, "DD-PBE0": 5.75, "r²SCAN": 5.94, "PBEsol": 5.59, "PBEsol on the mesh": 6.24}, "principal_values_in_HSE06_MHz": [75.2, 59.0, 57.7], "axis_of_b_in_HSE06": "0.61 -0.55 -0.58"}], "agreement_between_methods": {"about": "Each is against HSE06. The overlap is 1 − Σ|s − s′|/Σ(|s| + |s′|) over all atoms, and is 1 where their spins are the same. The counts and the mean are over the shells above that have a principal value of 5 MHz or more in HSE06, and the mean is of the changes' sizes, in the principal value whose axis lies nearest to that of HSE06's largest.", "DD-PBE0": {"overlap_of_the_atoms'_spins": 0.97, "shells_with_the_same_sign_of_a": "7 of 7", "same_strongest_shell": true, "mean_change_in_the_largest_principal_value_percent": 4}, "r²SCAN": {"overlap_of_the_atoms'_spins": 0.98, "shells_with_the_same_sign_of_a": "7 of 7", "same_strongest_shell": true, "mean_change_in_the_largest_principal_value_percent": 4}, "PBEsol": {"overlap_of_the_atoms'_spins": 0.91, "shells_with_the_same_sign_of_a": "7 of 7", "same_strongest_shell": true, "mean_change_in_the_largest_principal_value_percent": 12}}, "host_crystal": {"space_group": "F-43m", "primitive_cell_Å": ["2.7260 -2.7260 0.0000", "-2.7260 0.0000 -2.7260", "2.7260 2.7260 0.0000"], "supercell_matrix": [[-3, -6, -3], [-3, 0, 3], [-3, 0, -3]], "nearest_image_Å": 16.4}, "run_times": ["a rough start in PBEsol or PBEsol+U, an HSE06 relaxation, and the couplings in HSE06 and then in the three other methods, and in PBEsol on a mesh, in VASP (216 atoms): 10,649 s on 32 vCPUs (AMD EPYC)."]}